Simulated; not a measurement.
{"formula": "Ba3Ca2Au4", "space_group": "C2/m", "property": "optical response and colour of a metal", "method": {"name": "r²SCAN", "program": "dft", "known_error": "In our tests on 21 metals, its reflectance near 633 nm missed the measured one by 4 percentage points in the median, but by 19 to 28 in copper, TiN and AuAl₂, and in an earlier test by 38 in VN."}, "notes": ["The spectrum is that of independent particles, without local fields or spin–orbit coupling. The free electrons' damping isn't calculated, but taken as 0.1 eV. The transitions between bands are smeared by 0.1 eV, and their lifetimes, which would smooth peaks and dips, are left out.", "A reflectance is a flat surface's at normal incidence, and the colour is that of its mirror reflection in daylight. They and ε are means over polarisations. The film is free-standing and has that mean ε, and the sunlight is AM1.5G. The sphere is far smaller than the wavelength, and a value for a range is a mean over photon energy. The dip is the lowest clear local minimum from 390 to 750 nm, and its place is only rough.", "r²SCAN puts the filled d bands of Au too high, so any transitions from them begin too low, in a true metal by some tenths of an eV.", "The lowest plasmon is taken as the first energy at which ε₁ rises through zero with an ε₂ under 2, or under 5 if that zero is sharp. The strongest peak of energy loss can lie far higher."], "structure": {"cell": {"a": 13.944, "b": 4.555, "c": 10.339, "beta": 115.78}, "sites": [["Ba", "2a", 0, 0, 0], ["Ba", "4i", 0.3832, 0, 0.283], ["Ca", "4i", 0.3179, 0, 0.6498], ["Au", "4i", 0.0833, 0, 0.44], ["Au", "4i", 0.2929, 0, 0.9282]], "relaxed_in": "r²SCAN", "starting_structure": "a calculated one from the Alexandria database"}, "values": {"unscreened_plasma_energy_of_free_electrons_eV": 2.31, "least_unscreened_plasma_energy_over_polarisations_eV": 2.03, "polarisation_of_plasmon_and_onset": "in the direction in which the crystal conducts best", "lowest_plasmon_eV": 2.77, "interband_onset_eV": null, "width_of_clear_window_above_plasmon_eV": 0.0, "reflectance_percent": {"450 nm": 28, "550 nm": 60, "633 nm": 67, "650 nm": 68}, "permittivity_at_633_nm": {"ε1": -7.7, "ε2": 6.8}, "dip_in_reflectance": {"wavelength_nm": 420, "reflectance_percent": 17}, "interband_ε2": {"0.5 eV": 65, "0.75 eV": 51, "1 eV": 34, "1.25 eV": 23, "1.5 eV": 15, "2 eV": 6.3, "3 eV": 3.4, "5 eV": 5.6}, "plasmonic_quality_−ε1/ε2_at_633_nm": 1.1, "colour_CIELAB": {"L*": 82, "a*": -6, "b*": 32, "C*": 33}, "sunlight_absorbed_by_an_opaque_piece_percent": 40, "daylight_through_a_10_nm_film_percent": 59, "width_of_hyperbolic_range_eV": 0.0, "absorption_of_a_small_sphere_in_water_um2_per_um3": {"400 to 700 nm": 44, "700 to 1350 nm": 6.4}, "mean_interband_ε2_from_800_to_2500_nm": 36}, "ground_state": {"method": "r²SCAN", "program": "dft", "energy_above_hull_meV_per_atom": 74, "magnetic_order": "none"}, "notes_on_the_results": {"notes": ["The free electrons' plasma energy is 2.31 eV (2.5 along b, 2.4 perpendicular to the ab plane and 2.0 along a). The plasmon is given for light polarised in the direction in which the crystal conducts best. With the transitions between bands, the lowest plasmon lies at 2.77 eV, where that polarisation's ε₁ rises through zero and ε₂, with the free electrons' part, is 2.2. With such a loss a zero counts only if its width is under a fifth of its energy, and this one's width is 0.42 eV.", "Up to 8 eV, the mean ε₂ of the transitions between bands has local peaks of 4.8 at 3.6 eV and 5.7 at 5.1 eV. For light polarised in the direction in which the crystal conducts best, the ε₂ of the transitions between bands is already over 1 at 0.3 eV, the lowest energy that is looked at, so no onset is given. It is over 1 at the plasmon, so no clear window, in which it would stay under 1, opens there.", "At 633 nm, by axis, ε is −9.9 + 5.0i at 24° from a, −7.8 + 6.4i along b and −5.2 + 8.8i at 50° from c. Depending on the polarisation, the reflectance runs from 56 to 77%, a contrast of 21 points.", "Between 0.5 and 5 eV, a small sphere of it in water absorbs with its most prominent peak at 2.49 eV, where its cross-section for each volume is 82 μm² per μm³ and ε is −3.1 + 2.4i for the polarisation that absorbs most. The sphere's plasmon needs ε₁ near −3.5 and a small ε₂.", "From 7.48 eV to 8 eV, the highest that is looked at, ε₁ is negative for one polarisation and positive for another, and that is the widest of several such stretches. But to count as hyperbolic it has to be larger in size than ε₂ in both, and no such range is 0.05 eV wide. Within that stretch it comes nearest at 7.74 eV, where ε is −0.15 + 1.9i at 54° from c and 0.13 + 1.6i at 28° from a."]}, "run_times": {"this_property": ["r²SCAN single point with independent-particle optics (9 atoms, 240 k-points, 168 bands, k·p interpolation between the k-points): 65 s on 16 vCPUs (AMD EPYC)."]}}